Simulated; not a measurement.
{"title": "Co-reactant's ligand exchange, on hydroxylated monoclinic HfO₂(001), with 7.6 bridging OH per nm²: first AlEt₃ monomer binds at O–H and loses Et as C₂H₆; and in this step H₂O replaces the grafted group's Et with OH, releasing C₂H₆", "sort": "co-reactant's ligand exchange", "process": "Steps of this sort occur in a co-reactant's half-cycle of atomic layer deposition. These molecules and this surface are one of many combinations that were calculated for comparison, and need not be a working process.", "equation": "O–AlEt₂* + H₂O → O–AlEt(OH)* + C₂H₆", "notation": "A star marks what is bound to the surface. The atoms before a grafted atom count the surface's hydrogens that its ligands have taken, and it may be bonded to more. Et is ethyl.", "surface": "hydroxylated monoclinic HfO₂(001), with 7.6 bridging OH per nm², carrying the product of O–H* + AlEt₃ → O–AlEt₂* + C₂H₆. Its Al atom is bonded to two O of the face's own", "molecules": ["AlEt₃, triethylaluminium", "H₂O, water", "C₂H₆, ethane"], "series": [{"series": "on several surfaces: first AlEt₃ monomer binds at X–H and loses Et as C₂H₆; and in this step H₂O replaces the grafted group's Et with OH, releasing C₂H₆", "what_changes": "the surface", "here": "hydroxylated monoclinic HfO₂(001), with 7.6 bridging OH per nm²"}, {"series": "on hydroxylated monoclinic HfO₂(001), with 7.6 bridging OH per nm²: first AlL₃ binds at O–H and loses L as HL; and in this step H₂O replaces the grafted group's L with OH, releasing HL", "what_changes": "the ligand L", "here": "Et"}], "method": {"slab": "The slab was cut from the bulk crystal, with 4 trilayers, of which the lowest is held. Water was split on it, at places that were sought with the learned potential PET-MAD and ranked in r²SCAN+rVV10. Its back has the same ending, which is held too. The cell has r²SCAN+rVV10's own lattice constants. For this record DFT relaxed all but the 36 held atoms of the slab's 134 (AlHf₃₂C₄H₂₅O₇₂), in a periodic cell of 10.18 by 10.37 Å at 90° (1.06 nm²) that is 27.5 Å high. Any DFT that went into making the slab beforehand, as for its lattice constants, was done in our DFT code, another plane-wave PAW code.", "dft": "Plane-wave PAW DFT in VASP 6.6.1, with a cutoff of 500 eV, the Γ point alone, Gaussian smearing of 0.01 eV and a dipole correction. Each gas is one molecule in a box, at the same cutoff. The PAW datasets are VASP's Al, C_GW_new, H_GW, Hf_sv_GW and O_GW_new, whose projectors are applied in real space on slabs. Structures were converged on r²SCAN+rVV10's own forces, to 0.03 eV/Å unless a doubt says otherwise, by our optimiser, in which a learned potential only chooses the next point. Each energy is then a single point from a fresh start, with its total moment held at a whole number. Where a closed shell on a slab had orbitals that polarise easily, or a narrow gap, a start with opposed moments was tried too, and a triplet if that won, if the gap was narrow or, in r²SCAN+rVV10, if one atom had filled and empty levels close together. A molecule with a small gap was tried at other total moments. Other methods began from r²SCAN+rVV10's moments, and on a slab kept an open shell's total. The lowest state is given, and that search can miss a lower one. The values in HSE06-D3(BJ), rev-vdW-DF2 and RPBE are such single points on r²SCAN+rVV10's structures, and not those methods' own minima or saddles. RPBE has no dispersion term, so can put a state that dispersion binds, as it does a large adsorbed molecule, far too high. Short launches in RPBE start each run, seed its spins, and print the charges of r²SCAN+rVV10's orbitals, which they then hold still. Their energies and forces, of which VASP can warn, aren't used.", "search": "Paths were searched with the potential PET-MAD (PET-MAD-S 1.6, learned from r²SCAN without spin), with D3(BJ) added. From 6 choices of reacting atoms it relaxed 224 poses with the bonds half made, tried to climb from 32 of them to saddles, and drove the bonds from 20 other starts, and found 48 paths, repeats included. The choices were of these sorts: at the grafted Al, with the molecule's hydrogen going straight to the Et; at the grafted Al, with the molecule's proton passed on by an OH bonded to two Hf. A second learned potential made 177 further searches for saddles and relaxed 200 poses of the adsorbed gas. 5 of the lowest paths were then tried in DFT. The record gives one that runs downhill from the gas if there is one, and otherwise the lowest, preferring those without side reactions. Each saddle has a negative curvature in DFT, and was followed down on both sides. A lower path, or another reaction altogether, may exist. Any barrier between the gas and the path's start wasn't searched for in DFT.", "zero_point_terms": "They are harmonic, from the vibrations of 16 atoms at and around the reacting bonds, with all the others held. Each is for r²SCAN+rVV10's own states, and needn't suit a method whose value is between others. DFT's are from central differences of 0.03 Å, which soften the turning of an X–H, so that a free H₂'s or HF's reads up to about 200i cm⁻¹. "}, "known_errors": ["This sort of step missed our check against measurements. Against 4 measured apparent activation energies, of silanes with silica's OH and of water with Al–CH₃, with zero-point terms added, r²SCAN+rVV10 was off by 0.27 eV on average (31% of their mean size), and too low in 2. On the same structures the error was 0.26 eV (30%) in HSE06-D3(BJ), 0.28 eV (33%) in rev-vdW-DF2, 0.48 eV (56%) in RPBE. Of 5 differences over 0.3 eV between those cases, r²SCAN+rVV10 had the right sign in 3, and was off by 0.45 eV (55%) on average. One reference was measured in supercritical CO₂, and one is our slope through two measured rates. No barrier of a metal precursor, or on a nitride, was checked. As a rough test of energies, one molecule's ligand exchanges in r²SCAN+rVV10 released this share of a whole cycle's measured heat, which includes the film's condensation: 72% for Al₂O₃. These checks, and any counts of repeated searches, are from calculations in our DFT code, another code. On our DFT code's structures for 81 cases, VASP's barriers and energies differed from that code's by a mean 0.016 eV in r²SCAN+rVV10 (1.4% of their mean size), by 0.009 eV or less in HSE06-D3(BJ) and RPBE (under 1%), and by 0.031 eV in rev-vdW-DF2 (3%). In the 38 quickest of 64 cases that were repeated whole, r²SCAN+rVV10's values differed by a median 0.013 eV (1%). But three of those searches ended with another path or site, and had values up to fourfold, or 1.5 eV, apart.", "In 97 random steps of this kind, searched with one potential, a second search with twice the tries found a path more than 0.1 eV lower, or one with no barrier, in 16, where barriers averaged 0.9 eV. Three slower ones hadn't ended, and neither search can find a mechanism that wasn't among its routes.", "In our DFT code, a finer k-mesh moved barriers and reaction energies by under 0.01 eV on average (under 1%), and by 0.17 eV at most.", "Energies are electronic ones, extrapolated to no smearing, with no zero-point, thermal or entropy terms and no spin–orbit coupling. They hold for this slab and coverage, and the slab's size wasn't varied for this case."], "doubts": ["Some of these results are doubtful; see the notes after them."], "reacting_bonds": {"site_and_mechanism": "at the grafted Al, with the molecule's hydrogen going straight to the Et", "bonds_to_form": ["H136–C129", "Al120–O135"], "bonds_to_break": ["O135–H136", "Al120–C129"]}, "outcome": "One saddle was found on the path.", "values": [{"quantity": "barrier", "definition": "The energy of the saddle less that of the adsorbed complex. The path itself starts 0.28 eV above the latter, and no barrier between those two was calculated.", "eV": {"r²SCAN+rVV10": 0.68, "HSE06-D3(BJ)": 0.76, "rev-vdW-DF2": 0.68, "RPBE": 0.69}, "agreement": "The slab's 3 methods with dispersion span 0.08 eV, or 12% of r²SCAN+rVV10's value.", "zero_point_term_to_add_eV": {"r²SCAN+rVV10": -0.07}}, {"quantity": "saddle's energy from the gas", "definition": "The energy of the saddle less that of the reactants apart. It's negative where the saddle lies below the gas's level.", "eV": {"r²SCAN+rVV10": -0.37, "HSE06-D3(BJ)": -0.16, "rev-vdW-DF2": -0.22, "RPBE": 0.37}, "agreement": "The slab's 3 methods with dispersion agree on the sign, and span 0.21 eV, or 57% of r²SCAN+rVV10's value. RPBE, without dispersion, has the opposite sign to r²SCAN+rVV10.", "zero_point_term_to_add_eV": {"r²SCAN+rVV10": 0.03}}, {"quantity": "reverse barrier", "definition": "The energy of the saddle less that of the path's end.", "eV": {"r²SCAN+rVV10": 2.34, "HSE06-D3(BJ)": 2.35, "rev-vdW-DF2": 2.29, "RPBE": 2.44}, "agreement": "The slab's 3 methods with dispersion span 0.06 eV, or 3% of r²SCAN+rVV10's value.", "zero_point_term_to_add_eV": {"r²SCAN+rVV10": -0.09}}, {"quantity": "adsorption energy", "definition": "The energy of the adsorbed complex less that of the reactants apart. It's negative where the gas binds, before it reacts. Only places near the reacting sites were searched.", "eV": {"r²SCAN+rVV10": -1.05, "HSE06-D3(BJ)": -0.92, "rev-vdW-DF2": -0.9, "RPBE": -0.32}, "agreement": "The slab's 3 methods with dispersion agree on the sign, and span 0.15 eV, or 14% of r²SCAN+rVV10's value. RPBE, without dispersion, has the same sign as r²SCAN+rVV10.", "zero_point_term_to_add_eV": {"r²SCAN+rVV10": 0.1}}, {"quantity": "reaction energy", "definition": "The energy of the products apart less that of the reactants apart. It's negative where the step releases energy. The surface after was relaxed from this path's end, and may not be in its lowest form.", "eV": {"r²SCAN+rVV10": -2.33, "HSE06-D3(BJ)": -2.11, "rev-vdW-DF2": -2.2, "RPBE": -2.34}, "agreement": "The slab's 3 methods with dispersion agree on the sign, and span 0.22 eV, or 9% of r²SCAN+rVV10's value. RPBE, without dispersion, has the same sign as r²SCAN+rVV10.", "zero_point_term_to_add_eV": {"r²SCAN+rVV10": 0.11}}, {"quantity": "reaction energy before anything leaves", "definition": "The energy of the path's end less that of the reactants apart.", "eV": {"r²SCAN+rVV10": -2.71, "HSE06-D3(BJ)": -2.51, "rev-vdW-DF2": -2.51, "RPBE": -2.07}, "agreement": "The slab's 3 methods with dispersion agree on the sign, and span 0.20 eV, or 7% of r²SCAN+rVV10's value. RPBE, without dispersion, has the same sign as r²SCAN+rVV10.", "zero_point_term_to_add_eV": {"r²SCAN+rVV10": 0.12}}, {"quantity": "desorption energy of what leaves", "definition": "The energy of the products apart less that of the path's end. It includes the surface's relaxation afterwards, and no barrier to it was searched for.", "eV": {"r²SCAN+rVV10": 0.38, "HSE06-D3(BJ)": 0.4, "rev-vdW-DF2": 0.3, "RPBE": -0.28}, "agreement": "The slab's 3 methods with dispersion agree on the sign, and span 0.10 eV, or 26% of r²SCAN+rVV10's value. RPBE, without dispersion, has the opposite sign to r²SCAN+rVV10.", "zero_point_term_to_add_eV": {"r²SCAN+rVV10": -0.01}}], "rate_constants": {"about": "log₁₀ of rates in s⁻¹ over one saddle at one site, by harmonic transition-state theory. Each takes its method's energies, and r²SCAN+rVV10's quantum vibrations of the atoms that the zero-point terms cover, with those under 50 cm⁻¹ raised to that. The spread is that of the methods with dispersion. It isn't the whole error, since tunnelling, other paths, anharmonic motion and the other atoms' entropy are left out. None is given where a barrier is too low for the theory, or from a molecule that the method binds by under 3kT. They haven't been checked against measurements, and aren't rates of growth or etching.", "tables": [{"of": "From the gas over the saddle. It's for a free site and an ideal gas at 1 Torr, and holds while adsorbed molecules mostly desorb again. None is given where they would mostly fill the site.", "rates": [{"celsius": 200, "log10_per_second": {"r²SCAN+rVV10": null, "HSE06-D3(BJ)": 3.0, "rev-vdW-DF2": 3.6, "RPBE": -2.8}}, {"celsius": 300, "log10_per_second": {"r²SCAN+rVV10": 4.5, "HSE06-D3(BJ)": 2.7, "rev-vdW-DF2": 3.2, "RPBE": -2.1}, "spread_in_decades": 1.8}, {"celsius": 400, "log10_per_second": {"r²SCAN+rVV10": 4.0, "HSE06-D3(BJ)": 2.5, "rev-vdW-DF2": 2.9, "RPBE": -1.6}, "spread_in_decades": 1.5}]}, {"of": "From the adsorbed complex over the saddle. The molecule can desorb instead, so this doesn't rank gases by how readily they react.", "rates": [{"celsius": 100, "log10_per_second": {"r²SCAN+rVV10": 3.6, "HSE06-D3(BJ)": 2.5, "rev-vdW-DF2": 3.5, "RPBE": 3.4}, "spread_in_decades": 1.1}, {"celsius": 200, "log10_per_second": {"r²SCAN+rVV10": 5.3, "HSE06-D3(BJ)": 4.4, "rev-vdW-DF2": 5.2, "RPBE": 5.1}, "spread_in_decades": 0.9}, {"celsius": 300, "log10_per_second": {"r²SCAN+rVV10": 6.4, "HSE06-D3(BJ)": 5.6, "rev-vdW-DF2": 6.3, "RPBE": 6.2}, "spread_in_decades": 0.8}, {"celsius": 400, "log10_per_second": {"r²SCAN+rVV10": 7.1, "HSE06-D3(BJ)": 6.5, "rev-vdW-DF2": 7.1, "RPBE": 7.0}, "spread_in_decades": 0.6}]}, {"of": "Backwards from the path's end over the saddle. The molecule can desorb instead, so this doesn't rank gases by how readily they react.", "rates": [{"celsius": 100, "log10_per_second": {"r²SCAN+rVV10": -19.2, "HSE06-D3(BJ)": -19.3, "rev-vdW-DF2": -18.5, "RPBE": null}, "spread_in_decades": 0.8}, {"celsius": 200, "log10_per_second": {"r²SCAN+rVV10": -12.8, "HSE06-D3(BJ)": -12.9, "rev-vdW-DF2": -12.3, "RPBE": null}, "spread_in_decades": 0.6}, {"celsius": 300, "log10_per_second": {"r²SCAN+rVV10": -8.7, "HSE06-D3(BJ)": -8.7, "rev-vdW-DF2": -8.2, "RPBE": null}, "spread_in_decades": 0.5}, {"celsius": 400, "log10_per_second": {"r²SCAN+rVV10": -5.8, "HSE06-D3(BJ)": -5.8, "rev-vdW-DF2": -5.4, "RPBE": null}, "spread_in_decades": 0.4}]}]}, "notes": ["A separate search over sites and conformers found no product of this equation alone that lies more than 0.05 eV below this path's.", "HSE06-D3(BJ)'s exact exchange is on VASP's coarser grid (PRECFOCK = Fast). "], "states": {"about": "All of these are r²SCAN+rVV10's, unless a key names another method. An atom's number is its place in the cell, and a bonded neighbour is any atom within about 1.3 times the sum of the covalent radii, which at a saddle can be a mere contact. Energies count from the surface before the step, with any arriving gas far away. An imaginary wavenumber is from DFT's curvature along a direction that the optimiser's model gave, so its size is roughly a lower limit. Stiff vibrations are the harmonic ones above 1300 cm⁻¹, of the atoms around the reacting bonds alone. A slab's gap and edges are those of the whole thin slab at its k-points, surface states and underside included, so they aren't the material's own. Where a molecule has no bound empty level, its LUMO is a state of its box. The dipole is the whole cell's, and is positive where its positive end is on top. Bader's charges are from VASP's smooth valence density, in basins that critic2 found, and in tests lay up to 0.23 e from those of our DFT code (about 6% of Si's, and 10% of H's). ", "in_order": [{"state": "the surface before the step", "is": "a minimum", "lengths_Å": {"Al120–C129": 1.97}, "bonded_neighbours_Å": {"Al120": "O112 1.80, O105 1.85, C129 1.97, C122 1.98", "C129": "H134 1.10, H133 1.10, C128 1.54, Al120 1.97"}, "bader_charges_e": {"Al120": 2.36, "C129": -0.58}, "gap_eV": {"r²SCAN+rVV10": 3.24, "HSE06-D3(BJ)": 4.21}, "band_edges_from_the_vacuum_eV": {"r²SCAN+rVV10": {"highest_filled": -5.78, "lowest_empty": -2.54}, "HSE06-D3(BJ)": {"highest_filled": -6.37, "lowest_empty": -2.17}}, "dipole_e_Å": -0.14}, {"state": "the arriving gas", "is": "a molecule of H₂O", "lengths_Å": {"O135–H136": 0.96}, "stiff_vibrations_per_cm": [1629, 3778, 3882], "bonded_neighbours_Å": {"O135": "H136 0.96, H137 0.96", "H136": "O135 0.96"}, "bader_charges_e": {"O135": -1.25, "H136": 0.62}, "homo_lumo_gap_eV": {"r²SCAN+rVV10": 7.19, "HSE06-D3(BJ)": 7.95}}, {"state": "the adsorbed complex", "is": "a minimum off the path, the lowest that was found with the gas whole, which may lie at another site", "energy_eV": -1.05, "lengths_Å": {"O135–H136": 0.99, "O135–Hf98": 2.38, "H136–O108": 1.88}, "bonded_neighbours_Å": {"Hf98": "O107 1.98, O92 2.07, O86 2.12, O113 2.14, O103 2.16, O83 2.23, O135 2.38", "O108": "Hf97 2.01, Hf95 2.03", "O135": "H137 0.96, H136 0.99, Hf98 2.38", "H136": "O135 0.99"}, "bader_charges_e": {"Hf98": 2.65, "O108": -1.28, "O135": -1.34, "H136": 0.68, "sum over the atoms from the gas": 0.02}, "gap_eV": {"r²SCAN+rVV10": 3.4, "HSE06-D3(BJ)": 4.37}, "dipole_e_Å": 0.07, "other_bonds_since_the_reactants": "Hf98–O135 formed"}, {"state": "the path's start", "is": "a minimum", "energy_eV": -0.77, "lengths_Å": {"H136–C129": 1.89, "Al120–O135": 3.09, "O135–H136": 0.98, "Al120–C129": 2.0}, "other_bonds_since_the_reactants": "Hf100–O135 formed"}, {"state": "the saddle", "is": "a saddle", "energy_eV": -0.37, "lengths_Å": {"H136–C129": 1.34, "Al120–O135": 2.78, "O135–H136": 1.31, "Al120–C129": 2.14}, "angles_deg": {"O135–H136–C129": 166, "Al120–C129–H136": 64, "H136–O135–Al120": 40, "C129–Al120–O135": 63}, "imaginary_wavenumber_per_cm": 919, "bonded_neighbours_Å": {"Al120": "O112 1.76, O105 1.81, H136 1.96, C122 1.97, C129 2.14", "C129": "H133 1.10, H134 1.10, H136 1.34, C128 1.54, Al120 2.14", "O135": "H137 0.98, Hf100 2.15", "H136": "C129 1.34, Al120 1.96"}, "bader_charges_e": {"Al120": 2.38, "C129": -0.54, "O135": -1.31, "H136": 0.37}, "gap_eV": {"r²SCAN+rVV10": 4.31, "HSE06-D3(BJ)": 5.33}, "dipole_e_Å": 0.3, "other_bonds_since_the_reactants": "Hf100–O135 formed"}, {"state": "the path's end", "is": "a minimum", "energy_eV": -2.71, "lengths_Å": {"H136–C129": 1.09, "Al120–O135": 1.79, "O135–H136": 3.37, "Al120–C129": 4.05}, "bonded_neighbours_Å": {"Al120": "O112 1.77, O135 1.79, O105 1.82, C122 1.95", "C129": "H134 1.09, H133 1.09, H136 1.09, C128 1.52", "O135": "H137 0.96, Al120 1.79, Hf100 2.26", "H136": "C129 1.09"}, "bader_charges_e": {"Al120": 2.41, "C129": 0.06, "O135": -1.46, "H136": -0.02}, "gap_eV": {"r²SCAN+rVV10": 4.16, "HSE06-D3(BJ)": 5.2}, "dipole_e_Å": 0.08, "other_bonds_since_the_reactants": "Hf100–O135 formed"}, {"state": "the surface after the step", "is": "a minimum", "lengths_Å": {"Al120–O135": 1.8}, "stiff_vibrations_per_cm": [1429, 3001, 3041, 3764], "bonded_neighbours_Å": {"Al120": "O112 1.77, O135 1.80, O105 1.82, C122 1.95", "O135": "H137 0.96, Al120 1.80, Hf100 2.25"}, "bader_charges_e": {"Al120": 2.41, "O135": -1.46}, "gap_eV": {"r²SCAN+rVV10": 4.12, "HSE06-D3(BJ)": 5.17}, "band_edges_from_the_vacuum_eV": {"r²SCAN+rVV10": {"highest_filled": -6.4, "lowest_empty": -2.28}, "HSE06-D3(BJ)": {"highest_filled": -7.06, "lowest_empty": -1.88}}, "dipole_e_Å": 0.02, "other_bonds_since_the_reactants": "Hf100–O135 formed"}, {"state": "the leaving gas", "is": "a molecule of C₂H₆", "lengths_Å": {"H136–C129": 1.09}, "bonded_neighbours_Å": {"C129": "H134 1.09, H136 1.09, H133 1.09, C128 1.52", "H136": "C129 1.09"}, "bader_charges_e": {"C129": 0.1, "H136": -0.01}, "homo_lumo_gap_eV": {"r²SCAN+rVV10": 8.33, "HSE06-D3(BJ)": 8.75}}]}, "structures": {"about": "Positions in Å of the reacting groups and the atoms that hold them, with the vacuum along +z. The slab is periodic in its plane, so two bonded atoms may be printed a cell apart. The minima and saddles are r²SCAN+rVV10's.", "the path's start": "Hf100 -1.31 5.44 15.93; O105 -2.67 6.63 16.89; O112 -2.31 9.08 16.90; Al120 -2.44 7.90 18.22; C122 -4.12 7.91 19.27; C128 -1.20 9.59 19.99; C129 -0.86 8.19 19.42; H130 -1.24 10.35 19.20; H131 -2.17 9.60 20.49; H132 -0.45 9.92 20.72; H133 -0.76 7.49 20.26; H134 0.15 8.28 18.97; O135 -0.07 5.97 17.79; H136 -0.37 6.69 18.39; H137 0.87 6.20 17.52", "the saddle": "Hf100 -1.30 5.46 15.97; O105 -2.81 6.57 16.88; O112 -2.21 8.98 16.90; Al120 -2.47 7.80 18.17; C122 -4.07 7.97 19.31; C128 -0.92 9.40 19.69; C129 -0.90 7.86 19.62; H130 -0.24 9.82 18.94; H131 -1.91 9.84 19.52; H132 -0.58 9.74 20.67; H133 -1.50 7.41 20.43; H134 0.13 7.54 19.83; O135 -0.31 6.10 17.76; H136 -0.71 7.04 18.58; H137 0.64 6.28 17.62", "the path's end": "Hf100 -1.31 5.44 15.90; O105 -2.89 6.50 16.79; O112 -2.12 8.90 16.90; Al120 -2.01 7.52 18.00; C122 -2.79 7.78 19.77; C128 -0.36 11.25 18.96; C129 0.58 10.22 19.57; H130 0.04 11.64 18.02; H131 -1.36 10.85 18.79; H132 -0.48 12.13 19.62; H133 0.24 9.91 20.55; H134 1.59 10.62 19.67; O135 -0.61 6.42 17.80; H136 0.65 9.33 18.93; H137 0.33 6.56 17.98"}, "notes_on_the_results": {"doubts": ["In the adsorbed complex, from which the barrier counts, the gas is bonded to Hf98 and not to the reacting site. By the saddle that hold has given way to Hf100–O135, and the value includes that change."]}, "run_times": ["search for the lowest product with the learned potential PET-MAD and D3(BJ), 2 runs (137 to 142 atoms): 631 to 780 s each on 16 vCPUs (AMD EPYC).", "first guesses at the step's saddles with the learned potential PET-MAD and D3(BJ), 2 runs (137 to 142 atoms): 619 to 844 s each on 16 vCPUs (AMD EPYC).", "relaxations with a learned potential, and not DFT, 3 runs (129 to 137 atoms): 46 to 55 s each on one shared H100.", "checks of the proposed structures with the learned potential PET-MAD and D3(BJ), 3 runs (137 to 142 atoms): 58 to 225 s each on 8 vCPUs (AMD EPYC, Intel Xeon).", "r²SCAN+rVV10 relaxation in VASP, with the learned potential PET-MAD choosing the steps, 15 runs (120 to 137 atoms): 371 to 1,232 s each on 32 vCPUs (AMD EPYC, Intel Xeon).", "r²SCAN+rVV10 single point in VASP, after a rough start in RPBE, 18 runs (120 to 137 atoms): 261 to 559 s each on 32 vCPUs (AMD EPYC, Intel Xeon).", "r²SCAN+rVV10 relaxation of a molecule in VASP, with the learned potential PET-MAD choosing the steps, 5 runs (3 to 22 atoms): 92 to 2,821 s each on 8 vCPUs (AMD EPYC, Intel Xeon).", "r²SCAN+rVV10 single point of a molecule in VASP, after a rough start in RPBE, 4 runs (3 to 22 atoms): 86 to 206 s each on 8 vCPUs (AMD EPYC, Intel Xeon).", "search for the step's paths with the learned potential PET-MAD and D3(BJ) (137 atoms): 7,559 s on 16 vCPUs (AMD EPYC).", "searches for saddles and their ends with a learned potential, and not DFT, 3 runs (137 atoms): 45 to 216 s each on one shared H100.", "turning groups about their bonds, with no energies: 4 s on 4 vCPUs (AMD EPYC).", "r²SCAN+rVV10 search for saddles and their ends in VASP, with the learned potential PET-MAD choosing the steps (137 atoms): 7,092 s on 32 vCPUs (AMD EPYC).", "rev-vdW-DF2 single point of a molecule in VASP, after a rough start in RPBE, 2 runs (3 to 8 atoms): 31 to 48 s each on 8 vCPUs (AMD EPYC).", "RPBE single point of a molecule in VASP, after a rough start in RPBE, 2 runs (3 to 8 atoms): 17 to 26 s each on 8 vCPUs (AMD EPYC).", "HSE06-D3(BJ) single point of a molecule in VASP, after a rough start in RPBE, 2 runs (3 to 8 atoms): 25 to 47 s each on 8 vCPUs (AMD EPYC, Intel Xeon).", "rev-vdW-DF2 single point in VASP, after a rough start in RPBE, 5 runs (129 to 137 atoms): 234 to 387 s each on 16 vCPUs (AMD EPYC).", "RPBE single point in VASP, after a rough start in RPBE, 5 runs (129 to 137 atoms): 134 to 226 s each on 16 vCPUs (AMD EPYC).", "HSE06-D3(BJ) single point in VASP, after a rough start in RPBE, 5 runs (129 to 137 atoms): 1,050 to 1,373 s each on 32 vCPUs (AMD EPYC, Intel Xeon).", "r²SCAN+rVV10 force constants by finite differences in VASP, 5 runs (129 to 137 atoms): 4,792 to 10,993 s each on 32 vCPUs (AMD EPYC, Intel Xeon).", "r²SCAN+rVV10 force constants by finite differences in VASP, 2 runs (3 to 8 atoms): 363 to 2,473 s each on 8 vCPUs (AMD EPYC, Intel Xeon)."]}